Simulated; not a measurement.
{"fragment": "Ru(CH3NC(CH3)NCH2)", "formula": "RuC4H8N2", "face": "CsCl-type RuSi(110)", "about": "Part of a network of reactions for the thermal atomic layer deposition of RuSi on itself. The slab was cut from the crystal at rev-vdW-DF2's lattice (a = 2.931 Å), and is 6.3 Å thick, with its lowest 50% of atoms held and Ru and Si outermost. In rev-vdW-DF2 it had the lowest surface energy of 8 endings of 5 low-index faces that aren't polar, each in its smallest cell, at chemical potentials midway between those of the film's equilibria with its two neighbouring solids. In rev-vdW-DF2's tests of this slab with Cl, CO and an adatom, a finer k-mesh than the energies' moved an energy of adsorption by up to 0.03 eV (1.5%), a wider cell (where the site was the same) by 0.02 eV (1.1%), and more held layers by 0.04 eV (2.2%), where the percentages are of those energies' mean size. The film is taken to be this form of the crystal, though it may grow in another, or be amorphous.", "method": "Plane-wave PAW DFT. rev-vdW-DF2 made the structures and vibrations, from starts that learned potentials proposed, and r²SCAN+rVV10, optB88-vdW and RPBE are single points on those structures. optB88-vdW is close kin to rev-vdW-DF2, so their agreement shows little, and RPBE has no dispersion, so it binds large fragments too weakly. A star marks what is adsorbed. Each fragment is alone in its cell on a clean face, where a film that grows is crowded and rough. Energies are electronic, with no zero-point energy unless they say so. The slab is Ru32Si32, with its lowest 32 atoms held, in a cell of 0.97 nm² by 25 Å, with a dipole correction. Its k-mesh is 2×2 shifted for structures and 3×3 for energies, which are extrapolated from a Gaussian smearing of 0.2 eV. Each energy had a search for lower electronic states. rev-vdW-DF2's also tested for a magnet, and the other methods have spin only where it found one. Free molecules and solids were relaxed in rev-vdW-DF2 too, in cells and meshes of their own, and each method has one cutoff for them and the slab. Atoms count as bonded within 1.22 times the sum of their covalent radii plus 0.1 Å, and hollows of different stacking aren't told apart. Wavenumbers are with the slab held still, so by the reduced mass the stretch of a bond to one of its atoms is too low, by up to about half where that atom is much the lighter.", "search": "The learned potential PET-MAD relaxed 112 starts, which were made by docking it at random sites. It then tried 96 changes to the lowest. Another learned potential relaxed 144 more starts. DFT relaxed 5 of the proposed structures.", "known_errors": ["Against 9 binding energies of H, O and small molecules on Ru, Rh and Ir, derived from measurements, the mean absolute error was 0.33 eV (29% of the mean size) in rev-vdW-DF2, 0.49 (43%) in r²SCAN+rVV10, 0.33 (29%) in optB88-vdW and 0.29 (25%) in RPBE. In rev-vdW-DF2, all of them were too strong. RPBE's error is mostly that of NH₃ and two alkanes, which it binds too weakly or not at all. In rev-vdW-DF2, 7 differences between them of over 0.2 eV (0.61 on average) were 25% off, and 100% had the right sign. So rev-vdW-DF2 missed our pass mark (0.2 eV and 25%, with differences under 50% off and 85% right in sign). Trends between faces are barely tested. No measured case had a halogen, a precursor or a large ligand, or was on Mo or a compound.", "In all 26 whole reactions that were checked against tabulated enthalpies (of metal halides, carbonyls and RuO₄), all four methods put the way from the gaseous precursor to the film too far uphill, by a mean 1.6 to 1.9 eV a molecule (47% to 57% of the mean size). Their spread doesn't show this error, and how it's shared among the steps is unknown.", "A random 75 early fragments were searched again, about three times as hard and from another seed. In rev-vdW-DF2 that found a state over 0.1 eV lower (3% of a mean formation energy) in 6 of them, by at most 0.8 eV. The larger ones among them had had about 50 to 65 starts on PET-MAD, where later ones have 112."], "first_starts_that_became_something_else_on_PET-MAD": {"RuH(CH2NC(CH3)NCH2)*": 1, "RuH(CH3NC(CH3)NCH)*": 1}, "formation_energy_eV": {"reaction": "Ru(solid) + 4 CH4(g) + 2 NH3(g) → Ru(CH3NC(CH3)NCH2)* + 7 H2(g)", "rev-vdW-DF2": 4.96, "r²SCAN+rVV10": 5.45, "optB88-vdW": 4.84, "RPBE": 6.97, "range": "2.13 eV, 38% of their mean size (0.61 eV without RPBE)", "signs": "agree"}, "in_rev-vdW-DF2": {"bonded": "Ru to 2 Ru and 2 Si; N to 1 Ru (×2)", "bonds_to_the_slab_Å": {"Ru1–Si(s)": [2.24, 2.33], "Ru1–Ru(s)": [2.61, 2.75], "N5–Ru(s)": [2.18], "N11–Ru(s)": [2.15]}, "own_bonds_Å": {"Ru1–C2": 2.12, "Ru1–N5": 2.12, "C2–N5": 1.41, "N5–C6": 1.39, "C6–C7": 1.51, "C6–N11": 1.31, "N11–C12": 1.47}, "bader_charge_e": -0.82, "bader_charges_e": {"Ru1": -0.37, "C2": 0.22, "N5": -1.08, "C6": 0.97, "C7": 0.02, "N11": -1.09, "C12": 0.31}, "work_function_eV": {"clean": 5.14, "with_it": 3.72}, "d_band_centre_of_the_bonded_atoms_when_clean_eV": -1.33, "largest_move_of_a_slab_atom_Å": 0.27, "wavenumbers_cm-1": "59 102 113 124 142 173 184 192 215 243 280 330 389 426 470 542 552 610 682 801 918 962 1001 1041 1074 1098 1127 1171 1286 1352 1377 1410 1419 1433 1441 1453 1522 2907 2943 2974 2975 2998 3023 3056 3065", "poses_and_their_eV_above_it_on_the_structures_mesh": [["Ru to 2 Ru and 2 Si; N to 1 Ru (×2)", 0.0], ["Ru to 2 Ru and 2 Si; N to 1 Ru; N to 1 Si", 0.27], ["Ru to 2 Ru and 2 Si; C to 1 Ru; N to 1 Ru", 0.31], ["Ru to 2 Ru and 2 Si; C to 1 Ru", 0.34]], "structure_Å": "Ru1 0.00 0.00 1.52; C2 1.62 -0.33 2.83; H3 1.36 -0.30 3.90; H4 2.56 0.18 2.57; N5 1.35 -1.51 2.12; C6 0.89 -2.65 2.77; C7 1.24 -2.80 4.23; H8 2.17 -2.26 4.44; H9 0.45 -2.40 4.88; H10 1.39 -3.86 4.49; N11 0.25 -3.59 2.11; C12 -0.28 -4.71 2.89; H13 -1.09 -5.19 2.32; H14 0.50 -5.48 3.06; H15 -0.69 -4.39 3.87; Si(s) -0.96 -1.45 -0.03; Si(s) 1.05 1.26 -0.01; Ru(s) -1.73 1.11 -0.10; Ru(s) 1.80 -1.42 -0.02; Ru(s) 0.05 -3.71 -0.02"}, "run_times": ["a search for a fragment's poses with the learned potential PET-MAD (79 atoms): 1,140 s on 16 vCPUs (Intel Xeon).", "relaxations with a learned potential, and not DFT (79 atoms): 31 s on one shared H100.", "rev-vdW-DF2 relaxation of a slab, 6 runs (64 to 79 atoms): 22 to 211 s each on 16 vCPUs (AMD EPYC).", "rev-vdW-DF2 single point on a slab, with a search for lower electronic states, 3 runs (64 to 79 atoms): 13 to 282 s each on 16 vCPUs (AMD EPYC, Intel Xeon).", "r²SCAN+rVV10 single point on a slab, with a search for lower electronic states, 2 runs (64 to 79 atoms): 79 to 250 s each on 16 vCPUs (AMD EPYC, Intel Xeon).", "optB88-vdW single point on a slab, with a search for lower electronic states, 2 runs (64 to 79 atoms): 22 to 34 s each on 16 vCPUs (AMD EPYC).", "RPBE single point on a slab, with a search for lower electronic states, 2 runs (64 to 79 atoms): 19 to 47 s each on 16 vCPUs (AMD EPYC, Intel Xeon).", "rev-vdW-DF2 force constants of an adsorbate by finite differences in the DFT code, 3 runs (79 atoms): 288 to 360 s each on 16 vCPUs (AMD EPYC)."]}